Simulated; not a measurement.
{"what": "The passage of one Rh atom through monolayer 1H-MoS₂ with a 21.8° tilt boundary of pentagons and heptagons, with S–S bonds.", "series": ["Metals through monolayer 1H-MoS₂ with a 21.8° tilt boundary of pentagons and heptagons, with S–S bonds (the metal changes)", "Rh through openings in monolayer 1H-MoS₂ (the opening changes)"], "method": "Plane-wave PAW DFT in our DFT code, with a smooth cutoff about 450 eV, Gaussian smearing of 0.01 eV, a dipole correction and a search for lower electronic states at each minimum and top. Structures, and every value that names no other method, are from r²SCAN+rVV10 on Γ alone, at its own lattice constant. The values of HSE06+rVV10, rev-vdW-DF2, RPBE are single points at those structures, and not their own minima or saddles. HSE06's rVV10 has our DFT code's own fitted damping. RPBE has no dispersion. Each value under energies includes the change that r²SCAN+rVV10 gave on a Γ-centred 3×3 k-mesh. The periodic cell is neutral, with one guest, and the sheet free-standing, with no substrate, metal film or field. Energies are static, with no zero-point or thermal terms, and with collinear spin and no spin–orbit coupling.", "search": "The learned potential PET-MAD-S 1.6 proposed the structures: it dropped the atom on up to ten spots of each face (or of one, where they're alike) and put it at 16 random places in the sheet, all within 2.6 Å of the defect's middle, and relaxed 4 ways through, of which 1 had its minima relaxed in DFT. The minima and tops given here were then relaxed in r²SCAN+rVV10, with every atom free and the cell fixed, the tops by a climbing elastic band. The atom was also dropped into the widest channel in r²SCAN+rVV10 itself. The path is the lowest over all those hops, which may be joined through copies by symmetry. Hops that looked far lower than the highest weren't climbed. No path was tried on which the atom stays behind in place of one of the sheet's, so a lower route may exist.", "lab_check": "The barriers are unchecked, as we found no measured one for a metal's passage through a known opening. Against related measurements, mostly on supported sheets or bulk crystals, r²SCAN+rVV10 missed two of our marks. Taking a top under the free atom's energy plus 0.3 eV as passable, it gave 4 of 5 reported outcomes (3 of them inferred with DFT's help), but not the only one that was blocked, Au at bilayer silica. For K on graphene it gave a binding 46% (0.46 eV) stronger, and a height just over 7% lower, than those on graphite, against marks of 25% and 7%. It met our marks on 6 bond lengths in graphene's holes (1.2% off on average; 4 are EXAFS fits of N-doped carbon powders) and on adatoms' sites and magnetism (5 of 6 right, but not Co's site).", "known_errors": "The search can miss a lower path or minimum. A second one, with other random starts and twice the effort, moved 5 of 58 random cases' barriers by over 0.1 eV: one down by 0.4 eV (53%), and four up by 8 to 14%. Another learned potential led DFT to a barrier over 0.1 eV lower in 2 of 27 (by 4 to 5%), and to such a deeper minimum in 1 of 28 (by 7% of its binding). Cells about twice as large moved 10 barriers by 0.05 eV on average (1.5% of their mean, but 45% of the smallest), and their binding energies by up to 7%, though the cases that depend most on the k-mesh weren't among them. In 4 cases VASP, on the same structures, differed by up to 0.02 eV in the barrier (at most 8%) and up to 0.13 eV in the binding energy (29% of that one).", "definitions": "A minimum counts if the guest has pulled none of the sheet's atoms from its place and lies within 3.4 Å of the defect's axis, or else only where no other was found. A landing is the lowest such one that an atom dropped from that side relaxed into, which can lie within the sheet, or at which the proposed paths stopped at over 2.1 Å from the middle on that side, if the way from there has the same top. A barrier is the path's top over that landing, so it leaves out the energy to get away again afterwards. The binding energy is the free atom's and the empty sheet's, less that of the deepest minimum that counts, which needn't lie on the path. A height is over the sheet's middle plane, as that lies about the atom. The solid metal is fcc Rh.", "empty_sheet": {"cell": "Mo40S80", "unstrained_lattice_constant_A": 3.172, "faces_are_alike": true, "widest_straight_channel_radius_to_the_nuclei_A": 2.02, "cell_moment_muB": {"r²SCAN+rVV10": 0.0, "HSE06+rVV10": 0.0, "rev-vdW-DF2": 0.0, "RPBE": 0.0}, "highest_filled_and_lowest_empty_level_from_the_upper_vacuum_eV": {"r²SCAN+rVV10": [-5.43, -5.31], "HSE06+rVV10": [-5.77, -5.17]}, "about": "The cell holds two opposed boundaries, 10.5 Å apart, and its sides were relaxed before the guest came. The second has the other element's like bonds, and the levels can be its."}, "free_atom_moment_muB": {"r²SCAN+rVV10": 3.0, "HSE06+rVV10": 3.0, "rev-vdW-DF2": 3.0, "RPBE": 3.0}, "outcome": "A trap lies on the path, out of which the atom has to climb about 1.8 eV in r²SCAN+rVV10, more than the barrier from above. In r²SCAN+rVV10 the cell's moment is 1 μB at the upper landing and 3 at the top, so the barrier assumes that the spin changes freely on the way. In r²SCAN+rVV10 the opening holds the atom 3.5 eV more tightly than the perfect sheet does, so getting away costs more than passing.", "energies": {"barrier_from_above_eV": {"r²SCAN+rVV10": 0.76, "HSE06+rVV10": 0.68, "rev-vdW-DF2": 0.64, "RPBE": 0.78}, "binding_energy_eV": {"r²SCAN+rVV10": 6.46, "HSE06+rVV10": 6.46, "rev-vdW-DF2": 6.74, "RPBE": 5.27}, "top_over_the_free_atom_eV": {"r²SCAN+rVV10": -4.6, "HSE06+rVV10": -4.43, "rev-vdW-DF2": -4.98, "RPBE": -3.56}, "top_over_the_deepest_minimum_eV": {"r²SCAN+rVV10": 1.86, "HSE06+rVV10": 2.04, "rev-vdW-DF2": 1.76, "RPBE": 1.71}, "deepest_minimum_over_the_solid_metal_eV": {"r²SCAN+rVV10": -0.67}, "top_over_the_solid_metal_eV": {"r²SCAN+rVV10": 1.19}, "deepest_minimum_over_an_adatom_on_the_perfect_sheet_eV": {"r²SCAN+rVV10": -3.48, "HSE06+rVV10": -3.82, "rev-vdW-DF2": -3.45, "RPBE": -2.91}, "top_over_an_adatom_on_the_perfect_sheet_eV": {"r²SCAN+rVV10": -1.61, "HSE06+rVV10": -1.78, "rev-vdW-DF2": -1.69, "RPBE": -1.21}}, "agreement": {"barrier_from_above": "The 4 functionals span 0.14 eV (18% of r²SCAN+rVV10's value), and agree on the sign.", "binding_energy": "The 4 functionals span 1.47 eV (23% of r²SCAN+rVV10's value), and agree on the sign.", "top_over_the_free_atom": "The 4 functionals span 1.42 eV (31% of r²SCAN+rVV10's value), and agree on the sign."}, "landing_from_above": {"height_A": 1.29, "nearest_neighbours_A": {"S": [2.24, 2.24, 2.39, 2.39], "Mo": [2.68, 2.75, 2.75]}, "guest_hirshfeld_moment_muB": 0.23, "guest_bader_charge_e": 0.15, "sheet_bonds_opened": ["S–S from 2.07 to 2.79 Å"], "largest_move_of_a_sheet_atom_A": 0.42, "cell_moment_muB": {"r²SCAN+rVV10": 1.0, "HSE06+rVV10": 1.0, "rev-vdW-DF2": 0.91, "RPBE": 1.0}, "highest_filled_and_lowest_empty_level_from_the_upper_vacuum_eV": {"r²SCAN+rVV10": [-5.5, -5.44], "HSE06+rVV10": [-5.8, -5.42]}}, "deepest_minimum": {"height_A": 0.0, "nearest_neighbours_A": {"S": [2.27, 2.27, 2.27, 2.27], "Mo": [2.69, 2.69, 2.83, 2.83, 3.07]}, "guest_hirshfeld_moment_muB": 0.0, "guest_bader_charge_e": 0.1, "sheet_bonds_opened": ["S–S from 2.07 to 2.91 Å", "S–S from 2.07 to 2.91 Å"], "largest_move_of_a_sheet_atom_A": 0.43, "cell_moment_muB": {"r²SCAN+rVV10": 3.0, "HSE06+rVV10": 3.0, "rev-vdW-DF2": 1.0, "RPBE": 0.28}, "about_the_moments": "On the finer k-mesh r²SCAN+rVV10 gives the cell 1.0 μB, so these moments, and the splitting of any levels, come partly from the coarser one.", "highest_filled_and_lowest_empty_level_from_the_upper_vacuum_eV": {"r²SCAN+rVV10": [-5.63, -5.53], "HSE06+rVV10": [-6.01, -5.48]}}, "top_of_the_path": {"height_A": 0.52, "nearest_neighbours_A": {"S": [2.26, 2.28, 2.41, 2.49], "Mo": [2.64, 2.67, 2.69]}, "guest_hirshfeld_moment_muB": 0.27, "guest_bader_charge_e": 0.21, "sheet_bonds_opened": ["S–S from 2.07 to 2.94 Å"], "largest_move_of_a_sheet_atom_A": 0.51, "cell_moment_muB": {"r²SCAN+rVV10": 3.0, "HSE06+rVV10": 3.0, "rev-vdW-DF2": 3.0, "RPBE": 3.0}, "about_the_moments": "On the finer k-mesh r²SCAN+rVV10 gives the cell 1.0 μB, so these moments, and the splitting of any levels, come partly from the coarser one.", "highest_filled_and_lowest_empty_level_from_the_upper_vacuum_eV": {"r²SCAN+rVV10": [-5.51, -5.43], "HSE06+rVV10": [-5.82, -5.39]}, "energy_of_bending_the_sheet_alone_eV": 2.14}, "path": {"about": "From above to below, in r²SCAN+rVV10, without the finer mesh. Energies count from the landing from above, and the images' include the smearing's entropy.", "steps": [{"minimum_eV": 0.0, "height_A": 1.29, "nearest_neighbours_A": {"S": [2.24, 2.24, 2.39, 2.39], "Mo": [2.68, 2.75, 2.75]}}, {"hop": "climbed", "top_eV": 0.74, "images_height_A": [1.29, 0.8, 0.52, 0.08, 0.0], "images_eV": [0.0, 0.5, 0.74, -0.97, -1.11], "images_cell_moment_muB": [1.0, 3.0, 3.0, 3.0, 3.0]}, {"minimum_eV": -1.11, "height_A": 0.0, "nearest_neighbours_A": {"S": [2.27, 2.27, 2.27, 2.27], "Mo": [2.69, 2.69, 2.83, 2.83, 3.07]}}, {"hop": "a copy of another by symmetry", "top_eV": 0.74, "images_height_A": [-0.0, -0.08, -0.52, -0.8, -1.29], "images_eV": [-1.11, -0.97, 0.74, 0.5, 0.0], "images_cell_moment_muB": [3.0, 3.0, 3.0, 3.0, 1.0]}, {"minimum_eV": 0.0, "height_A": -1.29, "nearest_neighbours_A": {"S": [2.24, 2.24, 2.39, 2.39], "Mo": [2.68, 2.75, 2.75]}}], "crosses_this_far_from_the_axis_A": 1.2}, "structures": {"about": "Cartesian positions in Å, from r²SCAN+rVV10, of the guest and of 24 of the sheet's atoms about its way.", "cell": [[16.932, 0.0, 0.0], [0.0, 20.971, 0.0], [0.0, 0.0, 17.0]], "empty": ["Mo -0.55 2.23 0.00", "S -1.19 3.98 1.54", "S -1.19 3.98 -1.54", "S -1.87 1.04 1.67", "S -1.87 1.04 -1.67", "S 1.22 1.80 1.53", "S 1.22 1.80 -1.53", "Mo 2.41 3.28 0.00", "Mo -0.55 -2.23 0.00", "S 1.22 -1.80 1.53", "S 1.22 -1.80 -1.53", "S -1.87 -1.04 1.67", "S -1.87 -1.04 -1.67", "S -1.19 -3.98 1.54", "S -1.19 -3.98 -1.54", "S -4.79 0.00 1.56", "S -4.79 0.00 -1.56", "Mo 2.41 -3.28 0.00", "Mo -3.67 1.41 0.00", "Mo 1.90 0.00 0.00", "S 3.68 0.00 1.56", "S 3.68 0.00 -1.56", "Mo -3.67 -1.41 0.00", "S -4.27 -3.06 -1.59"], "landing_from_above": ["Rh -0.24 0.00 1.47", "Mo -0.60 2.41 0.19", "S -1.20 4.22 1.61", "S -1.20 4.00 -1.51", "S -1.95 1.39 1.87", "S -1.83 1.05 -1.46", "S 1.25 1.85 1.72", "S 1.20 1.76 -1.33", "Mo 2.42 3.31 0.07", "Mo -0.61 -2.41 0.19", "S 1.25 -1.85 1.72", "S 1.20 -1.75 -1.33", "S -1.95 -1.40 1.87", "S -1.83 -1.04 -1.46", "S -1.20 -4.22 1.61", "S -1.20 -4.00 -1.52", "S -4.76 0.00 1.69", "S -4.73 0.00 -1.47", "Mo 2.42 -3.31 0.06", "Mo -3.67 1.43 0.13", "Mo 2.10 0.00 0.16", "S 3.81 0.00 1.71", "S 3.73 0.00 -1.52", "Mo -3.67 -1.43 0.12", "S -4.26 -3.03 -1.54"], "deepest_minimum": ["Rh -1.18 0.00 0.00", "Mo -0.57 2.62 0.00", "S -1.20 4.31 1.57", "S -1.20 4.31 -1.56", "S -1.79 1.45 1.64", "S -1.79 1.46 -1.63", "S 1.22 1.89 1.50", "S 1.22 1.89 -1.49", "Mo 2.43 3.36 0.00", "Mo -0.58 -2.62 0.00", "S 1.22 -1.89 1.49", "S 1.22 -1.88 -1.50", "S -1.79 -1.46 1.63", "S -1.79 -1.45 -1.64", "S -1.20 -4.31 1.56", "S -1.20 -4.31 -1.57", "S -4.59 0.00 1.56", "S -4.59 0.00 -1.55", "Mo 2.43 -3.36 0.00", "Mo -3.56 1.54 0.00", "Mo 1.89 0.00 0.00", "S 3.65 0.00 1.57", "S 3.65 0.00 -1.57", "Mo -3.56 -1.54 0.00", "S -4.28 -3.15 -1.58"], "top_of_the_path": ["Rh -0.59 -0.05 0.64", "Mo -0.53 2.57 0.17", "S -1.16 4.31 1.66", "S -1.17 4.16 -1.49", "S -1.78 1.41 1.88", "S -1.63 1.06 -1.22", "S 1.35 1.93 1.58", "S 1.26 1.93 -1.42", "Mo 2.49 3.39 0.04", "Mo -0.69 -2.61 -0.01", "S 1.07 -1.69 1.53", "S 1.14 -1.78 -1.46", "S -1.95 -1.52 1.74", "S -1.88 -1.39 -1.58", "S -1.26 -4.32 1.54", "S -1.27 -4.27 -1.61", "S -4.67 -0.04 1.67", "S -4.61 0.02 -1.47", "Mo 2.35 -3.29 -0.02", "Mo -3.55 1.45 0.17", "Mo 2.03 0.09 0.03", "S 3.73 0.03 1.61", "S 3.71 0.05 -1.60", "Mo -3.67 -1.53 0.07", "S -4.33 -3.11 -1.58"]}, "run_times": ["relaxation with r²SCAN+rVV10 in our DFT code (3 atoms): 6 s on 8 vCPUs (AMD EPYC).", "starting structures, relaxed by the learned potential PET-MAD-S 1.6 (120 atoms): 83 s on 4 vCPUs (AMD EPYC).", "relaxation with r²SCAN+rVV10 in our DFT code (120 atoms): 51 s on 16 vCPUs (AMD EPYC).", "r²SCAN+rVV10 relaxations in our DFT code, with searches for lower electronic states, 7 runs (120 to 121 atoms): 254 to 1,690 s each on 16 vCPUs (AMD EPYC, Intel Xeon).", "a search for resting places and paths, by the learned potential PET-MAD-S 1.6 (121 atoms): 1,092 s on 8 vCPUs (AMD EPYC).", "r²SCAN+rVV10 climbing elastic band in our DFT code, with a search for lower electronic states at its top (121 atoms): 2,710 s on 16 vCPUs (AMD EPYC).", "single points in our DFT code, with searches for lower electronic states, by r²SCAN+rVV10, rev-vdW-DF2, RPBE, 5 runs (1 to 121 atoms): 60 to 3,298 s each on 16 vCPUs (AMD EPYC).", "HSE06+rVV10 single point in our DFT code, started from r²SCAN+rVV10's, with searches for lower electronic states, 5 runs (1 to 121 atoms): 14 to 159 s each on one H200.", "single points in our DFT code, with searches for lower electronic states, by r²SCAN+rVV10 (120 atoms): 682 s on 16 vCPUs (AMD EPYC).", "r²SCAN+rVV10 relaxation of the solid metal in our DFT code (1 atoms): 10 s on 8 vCPUs (AMD EPYC)."]}